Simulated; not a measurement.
{"formula": "Y2Pt3CuGe4", "space_group": "P-4m2", "property": "orbital make-up of the electronic states", "method": {"name": "r²SCAN, with Löwdin's projections of the states", "program": "our DFT code", "known_error": "In our tests on 61 crystals, our DFT code and VASP agreed within 0.05 eV on a centre and 1 point on a share nine times in ten, but another choice of orbitals often changes a share by 10 to 60% of itself, and typically moves a centre by 0.1 eV, or by 0.3 for an early metal's d and 0.7 for a metal's p."}, "notes": ["Our DFT code projects the states on free atoms' orbitals, made orthogonal by Löwdin's method, and our own script averages over energy, so counts and shares are approximate.", "A shell's centre is the mean energy of the middle 80% of its filled states, over all its element's atoms, and its marks are the means around their 10% and 90% points. Its count includes its share of the bonds, so a formally empty shell has one too.", "Energies are from the Fermi level, and states are counted down to −12 eV, or −17 for Y 4d, Ge 4s and Ge 4p. A shell may have gaps between its marks, so its centre is a mean and needn't be a level. Weight in a distant band can pull a mark far out, and the centre too.", "Densities of states are of both spins, and are converged to about 5%, except beside narrow peaks and in dips. Those at the Fermi level are averaged over about 0.1 eV, so beside a steep edge they take in its tail.", "The rest of the states lies in shells that aren't named, such as most elements' outer s, or in no orbital, as between the atoms. Most metals' empty p shells aren't projected on, so their neighbours' counts and shares take in part of that weight.", "The d shell of Y is wide enough to take in part of the neighbours' states, so its weight in the filled states and at the Fermi level can be too high.", "These states are calculated without spin–orbit coupling, which would split Pt 5d."], "structure": {"cell": {"a": 4.178, "c": 10.374}, "sites": [["Y", "2g", 0, 0.5, 0.2399], ["Pt", "1a", 0, 0, 0], ["Pt", "2g", 0, 0.5, 0.6331], ["Cu", "1b", 0.5, 0.5, 0], ["Ge", "1c", 0.5, 0.5, 0.5], ["Ge", "1d", 0, 0, 0.5], ["Ge", "2g", 0, 0.5, 0.8677]], "relaxed_in": "r²SCAN", "starting_structure": "a calculated one from the Alexandria database"}, "values": {"filled_shells": {"Y 4d": {"electrons_per_atom": 2.1, "centre_eV": -2.65, "lower_mark_eV": -8.0, "upper_mark_eV": -0.3}, "Pt 5d": {"electrons_per_atom": 9.0, "centre_eV": -4.14, "lower_mark_eV": -6.1, "upper_mark_eV": -2.0}, "Cu 3d": {"electrons_per_atom": 9.7, "centre_eV": -3.25, "lower_mark_eV": -4.3, "upper_mark_eV": -2.2}, "Ge 4s": {"electrons_per_atom": 1.4, "centre_eV": -9.34, "lower_mark_eV": -11.5, "upper_mark_eV": -2.9}, "Ge 4p": {"electrons_per_atom": 3.0, "centre_eV": -3.93, "lower_mark_eV": -7.1, "upper_mark_eV": -0.7}}, "states_at_the_fermi_level_per_eV_per_atom": 0.42, "mean_states_per_eV_per_atom_in_ranges_from_the_fermi_level": {"−1.5 to 0 eV": 0.52, "−0.3 to 0 eV": 0.47, "0 to 0.3 eV": 0.33, "0 to 1.5 eV": 0.32}, "shares_at_the_fermi_level_percent": {"Ge 4p": 32, "Y 4d": 28, "Pt 5d": 20, "Ge 4s": 8, "Cu 3d": 3, "the rest": 8}, "states_at_the_fermi_level_per_eV_per_atom_of_its_element": {"Y 4d": 0.6, "Pt 5d": 0.28, "Cu 3d": 0.15, "Ge 4s": 0.08, "Ge 4p": 0.34}}, "ground_state": {"method": "r²SCAN", "program": "our DFT code", "energy_above_hull_meV_per_atom": 1, "magnetic_order": "none"}, "notes_on_the_results": {"notes": ["Within 1.5 eV of the Fermi level the density of states, per eV and atom and averaged over about 0.1 eV, is highest (0.74) at −1.15 eV. Within 1.5 eV of the Fermi level it is lowest (0.16) at the upper end of that range."]}, "run_times": {"this_property": ["Our DFT code, r²SCAN single point with density of states (10 atoms, 324 k-points, 1,792-point k-mesh for the density of states): 39 s on 16 vCPUs (AMD EPYC)."]}}